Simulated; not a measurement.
{"property": "adsorption energy", "adsorbate": "H", "adsorbate_name": "hydrogen atom", "adsorbate_formula": "H", "surface": "TiN(111), with a full layer of O in the places of the next N, and H on one O in three", "series": ["Adsorption of single atoms on TiN(111), with a full layer of O in the places of the next N, and H on one O in three, changing the element", "Adsorption of H on the metals, nitrides and oxides that meet in selective deposition, changing the surface", "Adsorption of H on TiN(111), changing how the surface is ended"], "definition": "The energy of the slab with one adsorbate, less those of the relaxed clean slab and the free adsorbate, so that a negative one means binding. It has no zero-point, thermal or spin–orbit term.", "method": "Plane-wave PAW DFT, with a dipole correction and Gaussian smearing of 0.2 eV, extrapolated to none. r²SCAN+rVV10 relaxed the slabs at a cutoff of 570 eV with a shifted 2×2 mesh, and their energies are single points with a shifted 3×3 mesh. rev-vdW-DF2, vdW-DF2 and RPBE each relaxed the lowest structure and its references again, with no search of its own (so a looser form may be lower in it) and with the slab scaled to its own lattice, at 510 eV (570 for vdW-DF2). The free adsorbate is in a box, at Γ with 0.01 eV of smearing. The DFT code's cutoffs are the middle of a smooth edge, and its single points have its search for lower electronic states. The slab's runs have no spin, and that with the adsorbate was tested for a magnetic state.", "slab": "The slab was cut from the bulk crystal, with 7 atomic layers, of which 4 are Ti. The lowest 3 are held at the bulk's places. A held layer of O covers its back. Its cell has 48 Ti, 36 N, 24 O and 4 H, and one adsorbate on one side, which is 1.08 per nm².", "search": "The learned potential PET-MAD with D3 and another learned potential proposed poses from 128 starts and 8 further moves. DFT took a few steps in 10 trials, and went on to relax 3. The search didn't look for reactions with the surface or for sites beneath it, which may lie lower. Starts were put in contact, so a barrier may lie between the gas and a structure here.", "known_errors": "This sort of face wasn't checked against measurements. On others r²SCAN+rVV10 mostly bound small adsorbates too strongly, with mean errors of 23% for atoms, radicals and CO on bare metals, 31% for other molecules there and 41% on bare conducting compounds. Against the RPA on its own structures, on Cu, Ru, Mo and TiN, r²SCAN+rVV10 bound molecules more strongly by 0.42 eV on average (44%, in 38 cases), and atoms and radicals by 0.45 eV (12%, in 17). rev-vdW-DF2 did so by 21% and 13%. In 70 random cases, two searches that were at least as thorough as this one differed by over 0.05 eV in five (by up to 1.2 eV, or about 50%), and in a sixth only one of them found a minimum with the molecule whole. So a lower structure is missed in a few per cent or more. In 25 cases, 1.3 to 2 times the area moved the energy by 0.02 eV on average (1%), and 0.19 at most. On ten metallic faces two more held layers moved CO's and O's energies by 0.06 eV on average (2%), and by 0.13 at most.", "notes": ["The full, ordered layer is an idealised ending."], "adsorption_energy_eV": {"r²SCAN+rVV10": -1.8, "rev-vdW-DF2": -1.94, "vdW-DF2": -1.79, "RPBE": -1.7}, "agreement": "The 4 functionals agree on the sign. They span 0.24 eV, or 13% of r²SCAN+rVV10's value.", "the_same_from_half_of_H2_eV": {"r²SCAN+rVV10": 0.53, "rev-vdW-DF2": 0.49, "vdW-DF2": 0.66, "RPBE": 0.59}, "lower_product_from_another_start": {"about": "So in r²SCAN+rVV10 the whole adsorbate is at best metastable. The barrier to this wasn't calculated and may be high, and other products may lie lower.", "binding": "It has become H2 (with H from the slab, with no bond to the surface). Within the slab 1 O–H bond opened.", "energy_from_the_same_zero_eV": {"r²SCAN+rVV10": -2.6, "rev-vdW-DF2": -2.66, "vdW-DF2": -2.89, "RPBE": -2.56}}, "in_r²SCAN+rVV10": {"geometry": {"about": "A bond here is a distance within 0.4 Å of the sum of two covalent radii, or 0.3 Å with H.", "binding": "It is bonded to 1 O of the surface.", "bonds_to_the_surface": {"adsorbate H to surface O (which had bonds to 3 Ti)": {"ang": [0.96], "bond_index_ICOBI": [0.79]}}, "height_of_its_lowest_H_over_the_outermost_O_ang": 1.03, "largest_move_in_the_slab_but_for_H_ang": {"O": 0.13}, "shortest_distance_to_its_periodic_images_ang": 10.35}, "parts_of_the_energy_eV": {"straining_the_slab": 0.6, "joining_the_two_in_those_shapes": -2.4}, "rVV10's_term_within_the_whole_eV": -0.03, "bader_charges_e": {"net_on_the_adsorbate's_atoms": 0.59, "at_its_closest_bonds_before_and_after": {"surface O (which had bonds to 3 Ti)": [-1.23, -1.31]}}, "work_function_clean_and_covered_eV": [3.53, 3.01], "moments_muB": {"free_adsorbate": 1.0, "clean_slab": 0.0, "slab_with_the_adsorbate": 0.0, "of_which_on_the_adsorbate_by_hirshfeld": 0.0}, "vibrations": {"about": "Harmonic and unscaled. The slab is fixed. Modes against the surface are rough, and those under 100 cm⁻¹ aren't listed.", "adsorbed_per_cm": [3695, 559, 558], "change_of_zero_point_energy_on_adsorption_eV": 0.3}, "structure": {"about": "In Å, from the slab's nearest atom, with z along the outward normal.", "cell_ang": [[10.347, 0.0, 0.0], [-5.174, 8.961, 0.0], [0.0, 0.0, 27.0]], "adsorbate": ["H 0.00 0.00 0.96"], "nearest_atoms_of_the_slab": ["O 0.00 0.00 0.00", "Ti 0.93 -1.49 -1.19", "Ti -1.76 -0.06 -1.19", "Ti 0.82 1.56 -1.19", "H 2.64 1.55 0.95", "H -2.67 1.51 0.95", "H 0.01 -3.08 0.95", "O 2.59 1.50 -0.01", "O -2.60 1.49 -0.01", "O 0.00 -3.00 -0.01", "O 2.58 -1.49 -0.11", "O 0.00 2.98 -0.11", "O -2.59 -1.50 -0.11", "N -0.86 -1.50 -2.32", "N -0.87 1.50 -2.32", "N 1.73 0.01 -2.32"]}}, "as_the_other_functionals_relaxed_it": {"rev-vdW-DF2": {"lattice_longer_by_percent": 0.1, "bond_from_its_H_to_O_ang": 0.97}, "vdW-DF2": {"lattice_longer_by_percent": 2.5, "bond_from_its_H_to_O_ang": 0.97}, "RPBE": {"lattice_longer_by_percent": 1.2, "bond_from_its_H_to_O_ang": 0.97}}, "orbital_levels_from_the_vacuum_eV": {"about": "An empty level within 1.2 eV of the vacuum is left out.", "r²SCAN+rVV10": {"free_adsorbate": {"highest_filled": -7.98}}}, "runs_below": "They are those on the slab with its adsorbate, and any that ran out of memory. The references' had like inputs, and are left out with their warnings. The first steps were stopped after six on purpose, which the DFT code can call a failure.", "run_times": ["relaxations with a learned potential, and not DFT (113 atoms): 5 s on one shared H100.", "search for poses with the learned potential PET-MAD-S 1.6.0 and D3 (113 atoms): 395 s on 16 vCPUs (AMD EPYC).", "r²SCAN+rVV10 first steps from several poses in the DFT code, 3 runs (113 atoms): 326 to 1,247 s each on 8 vCPUs (AMD EPYC).", "r²SCAN+rVV10 relaxation, 2 runs (113 atoms): 150 to 173 s each on 8 vCPUs (AMD EPYC).", "r²SCAN+rVV10 forces at displaced structures, for vibrations, in the DFT code (113 atoms): 316 s on 8 vCPUs (AMD EPYC).", "r²SCAN+rVV10 single point (113 atoms): 809 s on 16 vCPUs (AMD EPYC).", "r²SCAN+rVV10 single point (113 atoms): 536 s on 8 vCPUs (AMD EPYC).", "rev-vdW-DF2 relaxation, 2 runs (113 atoms): 79 to 525 s each on 8 vCPUs (AMD EPYC).", "rev-vdW-DF2 single point, 2 runs (113 atoms): 110 to 120 s each on 8 vCPUs (AMD EPYC).", "vdW-DF2 relaxation, 2 runs (113 atoms): 115 to 142 s each on 8 vCPUs (AMD EPYC).", "vdW-DF2 single point, 2 runs (113 atoms): 88 to 133 s each on 8 vCPUs (AMD EPYC).", "RPBE relaxation, 2 runs (113 atoms): 104 to 179 s each on 8 vCPUs (AMD EPYC).", "RPBE single point, 2 runs (113 atoms): 98 to 112 s each on 8 vCPUs (AMD EPYC)."]}